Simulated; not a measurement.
{"formula": "LaAuAl3", "space_group": "I4mm", "property": "relaxed structure and formation energy", "method": {"name": "r²SCAN", "program": "our DFT code", "known_error": "On alloys and other crystals with few anions or none in our tests, it missed measured formation enthalpies by 0.05 eV per atom and volumes by 1.5% on average."}, "notes": ["A learned potential took the relaxation's first steps, and DFT finished it. No distortion of lower symmetry was looked for, except any that an order of spins or orbitals brings, so the crystal may be unstable against one.", "The values with spin–orbit coupling rest on a further run, with no atom moved. All the others leave it out. In our tests on six compounds, our DFT code and VASP differed by 0.01 eV per atom on average in the coupling's effect on the formation energy.", "The hull is built from a list of measured and predicted phases of these elements, in the same method. Most of those were relaxed by a learned potential and then loosely by DFT, which in a few left the potential's cell as it was.", "In our tests the cohesive energies of 22 transition metals missed by 0.4 eV per atom on average, and a compound carries its elements' errors in proportion.", "The states at the Fermi level are averaged over about 0.1 eV.", "A label such as Al1 counts that element's sites, in the structure's order.", "The formation energy is relative to double hcp La, fcc Au and fcc Al.", "Our list of phases has no other structure of this formula, so none was compared."], "values": {"formation_energy_eV_per_atom": -0.722, "energy_above_hull_meV_per_atom": 0, "cohesive_energy_eV_per_atom": 4.35, "band_gap_eV": 0.0, "states_at_fermi_level_per_eV_per_atom": 0.24, "unenhanced_sommerfeld_coefficient_mJ_per_K2_per_mol_of_atoms": 0.56, "density_g_per_cm3": 6.64, "volume_Å3_per_atom": 20.84, "magnetic_order": "none", "formation_energy_with_spin_orbit_eV_per_atom": -0.743, "band_gap_with_spin_orbit_eV": 0.0, "states_at_fermi_level_with_spin_orbit_per_eV_per_atom": 0.24, "dimensions_of_bonding": 3, "is_polar": true, "nearest_neighbours_Å": {"Au–Al": 2.51, "La–Al": 3.24}, "neighbours": {"La": "12 Al (4 at 3.24, 4 at 3.40 and 4 at 3.60 Å) and 4 Au at 3.44 Å", "Au": "5 Al (1 at 2.51 and 4 at 2.56 Å) and 4 La at 3.44 Å", "Al1": "1 Au at 2.51 Å, 4 Al at 2.72 Å and 4 La at 3.24 Å", "Al2": "2 Au at 2.56 Å, 6 Al (2 at 2.72 and 4 at 3.09 Å) and 4 La (2 at 3.40 and 2 at 3.60 Å) [distorted cuboctahedron]"}, "lowest_mixture_of_other_formulas": [{"formula": "La5Au3Al17", "space_group": "I4mm", "share_of_atoms": 0.556, "formation_energy_eV_per_atom": -0.589, "structure_is_by_analogy": true}, {"formula": "La2Au3Al5", "space_group": "Ibam", "share_of_atoms": 0.444, "formation_energy_eV_per_atom": -0.779, "structure_is_from": "OQMD"}], "energy_above_that_mixture_meV_per_atom": -49}, "measured": ["The measured Sommerfeld coefficient is 3.24 mJ/K² per mole of formula units, from the heat capacity, on a polycrystal (Adroja et al., arXiv:1501.00286, 2015).", "Measured: Sommerfeld coefficient 0.648 mJ/(K² mol of atoms) (from the heat capacity, on a polycrystal)."], "structure": {"cell": {"a": 4.368, "c": 10.927}, "sites": [["La", "2a", 0, 0, 0], ["Au", "2a", 0, 0, 0.3605], ["Al", "2a", 0, 0, 0.5902], ["Al", "4b", 0, 0.5, 0.2385]], "relaxed_in": "r²SCAN", "before_relaxation": {"source": "a calculated one from the Materials Project", "space_group": "I4mm", "cell": {"a": 4.363, "c": 10.922}, "sites": [["La", "2a", 0, 0, 0], ["Au", "2a", 0, 0, 0.3611], ["Al", "2a", 0, 0, 0.5907], ["Al", "4b", 0, 0.5, 0.2388]]}}, "notes_on_the_results": {"notes": ["The relaxed crystal is itself among the listed phases, one from the Materials Project, and the Materials Project or the COD lists a sample in its space group.", "No lower state came from starting with parallel spins."]}, "run_times": {"relaxation_and_ground_state": ["Our DFT code, r²SCAN single point, 5 runs (5 atoms): from 4 s (288 k-points, light settings) to 13 s (288 k-points, spin-polarised, light settings) on 4 vCPUs, summing to 39 s.", "Our DFT code, r²SCAN relaxation (5 atoms, 400 k-points, 6 steps): 35 s on 4 vCPUs (Intel Xeon).", "Our DFT code, r²SCAN single point with band energies (5 atoms, 512 k-points, bands at 184 k-points): 9 s on 4 vCPUs (AMD EPYC).", "Our DFT code, r²SCAN single point with density of states (5 atoms, 243 k-points, 1,944-point k-mesh for the density of states): 12 s on 4 vCPUs (Intel Xeon).", "Our DFT code, r²SCAN+SOC single point with density of states (5 atoms, 243 k-points, 1,944-point k-mesh for the density of states): 45 s on 16 vCPUs (Intel Xeon).", "Together these used 18 vCPU-minutes."]}}